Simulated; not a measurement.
{"formula": "Ba6RhSe2Br3", "space_group": "C2/m", "property": "relaxed structure and formation energy", "method": {"name": "r²SCAN+rVV10", "program": "dft", "known_error": "On compounds with a large volume per atom in our tests, it missed measured formation enthalpies by 0.06 eV per atom and volumes by 1.7% on average. Its competing phases and elements may have used any of our builds. Put on one zero, their energies agreed within 0.13 meV per atom in nine of ten, but about one magnetic run in fifty ended in another state."}, "notes": ["A learned potential took the relaxation's first steps, and DFT finished it. No distortion of lower symmetry was looked for, except any that an order of spins or orbitals brings, so the crystal may be unstable against one.", "The hull is built from a list of measured and predicted phases of these elements, in the same method. Most of those were relaxed by a learned potential and then loosely by DFT, which in a few left the potential's cell as it was.", "In our tests the cohesive energies of 22 transition metals missed by 0.4 eV per atom on average, and a compound carries its elements' errors in proportion.", "The states at the Fermi level are averaged over about 0.1 eV.", "A label such as Ba1 counts that element's sites, in the structure's order.", "The formation energy is relative to bcc Ba, fcc Rh, trigonal Se and solid Br₂.", "Our list of phases has no other structure of this formula, so none was compared.", "r²SCAN+rVV10 can give a metal moments that are too large, or that the real one lacks, and can choose the wrong order."], "values": {"formation_energy_eV_per_atom": -1.808, "energy_above_hull_meV_per_atom": 18, "cohesive_energy_eV_per_atom": 4.23, "band_gap_eV": 0.0, "states_at_fermi_level_per_eV_per_atom": 0.63, "unenhanced_sommerfeld_coefficient_mJ_per_K2_per_mol_of_atoms": 1.49, "density_g_per_cm3": 5.07, "volume_Å3_per_atom": 36.15, "magnetic_order": "ferromagnetic", "kind_of_order_is_decided_in_this_method": true, "net_moment_μB_per_formula_unit": 1.72, "dimensions_of_bonding": 3, "is_polar": false, "nearest_neighbours_Å": {"Ba–Rh": 2.99, "Ba–Se": 3.25, "Ba–Br": 3.37}, "neighbours": {"Ba1": "1 Rh at 3.19 Å, 2 Se at 3.26 Å and 3 Br (2 at 3.46 and 1 at 3.48 Å)", "Ba2": "1 Rh at 2.99 Å, 2 Se at 3.25 and 3.29 Å and 3 Br (1 at 3.37, 1 at 3.42 and 1 at 3.47 Å)", "Rh": "6 Ba (4 at 2.99 and 2 at 3.19 Å) [octahedron]", "Se": "6 Ba (2 at 3.25, 2 at 3.26 and 2 at 3.29 Å)", "Br1": "6 Ba (4 at 3.37 and 2 at 3.48 Å)", "Br2": "6 Ba (2 at 3.42, 2 at 3.46 and 2 at 3.47 Å)"}, "lowest_mixture_of_other_formulas": [{"formula": "Ba3RhBr2", "space_group": "Immm", "share_of_atoms": 0.425, "formation_energy_eV_per_atom": -1.396, "structure_is_from": "Alexandria"}, {"formula": "Ba6Se5Br", "space_group": "C2/m", "share_of_atoms": 0.4, "formation_energy_eV_per_atom": -2.335, "structure_is_from": "Alexandria"}, {"formula": "BaBr2", "space_group": "Pnma", "share_of_atoms": 0.113, "formation_energy_eV_per_atom": -2.556, "structure_is_from": "the Materials Project"}, {"formula": "Ba4Rh", "space_group": "P3_121", "share_of_atoms": 0.062, "formation_energy_eV_per_atom": -0.175, "structure_is_by_analogy": true}], "energy_above_that_mixture_meV_per_atom": 18}, "structure": {"cell": {"a": 8.158, "b": 13.91, "c": 8.133, "beta": 109.93}, "sites": [["Ba", "4i", 0.2437, 0, 0.7653], ["Ba", "8j", 0.2269, 0.1544, 0.2179], ["Rh", "2a", 0, 0, 0], ["Se", "4g", 0, 0.3338, 0], ["Br", "2d", 0, 0.5, 0.5], ["Br", "4h", 0, 0.1801, 0.5]], "relaxed_in": "r²SCAN+rVV10", "before_relaxation": {"source": "a calculated one from the Alexandria database", "space_group": "C2/m", "cell": {"a": 8.224, "b": 14.187, "c": 8.368, "beta": 109.23}, "sites": [["Ba", "4i", 0.2417, 0, 0.7789], ["Ba", "8j", 0.2294, 0.1568, 0.2168], ["Rh", "2a", 0, 0, 0], ["Se", "4g", 0, 0.3338, 0], ["Br", "2d", 0, 0.5, 0.5], ["Br", "4h", 0, 0.1749, 0.5]]}}, "notes_on_the_results": {"notes": ["Through its 2 Se and 3 Br, each Ba shares edges with 8 Ba, and corners with 9 Ba (Ba–Se/Br–Ba 79 to 180°). That count leaves out Rh."]}, "run_times": {"relaxation_and_ground_state": ["The learned potential PET-MAD, first guess at the structure, which DFT may not use (12 atoms): 9 s on 4 vCPUs (AMD EPYC).", "r²SCAN+rVV10 single point (12 atoms, 3×3×3 k-mesh, spin-polarised): 51 s on 4 vCPUs (Intel Xeon).", "r²SCAN+rVV10 single point, 9 runs (light settings): from 7 s (12 atoms, 84 k-points) to 84 s (24 atoms, 48 k-points, spin-polarised) on 16 vCPUs (Intel Xeon), summing to 5.3 min.", "r²SCAN+rVV10 relaxation, 4 runs (12 atoms): from 24 s (6×6×6 k-mesh, 2 steps) to 92 s (100 k-points, spin-polarised, 10 steps) on 16 vCPUs (Intel Xeon), summing to 3.5 min.", "r²SCAN+rVV10 single point with band energies, 3 runs (12 atoms, 6×6×6 k-mesh, spin-polarised): from 62 s (bands at 71 k-points) to 1.7 min (bands at 150 k-points) on 16 vCPUs (Intel Xeon), summing to 4.1 min.", "Together these used 3.5 vCPU-hours."]}}